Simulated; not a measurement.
{"formula": "AgCrO3F", "space_group": "C2/m", "property": "Bader charges", "method": {"name": "r²SCAN, with Bader's analysis of the density", "program": "our DFT code", "known_error": "In our tests on over 100 crystals, our DFT code's and VASP's mean charges of an element differed by 0.01 e in the median, and by about 0.3 e at most, in perchlorates, where our DFT code's match a calculation with all the electrons."}, "notes": ["A Bader charge is not an oxidation state: in a salt it's usually smaller, and in an alloy it also counts how the atoms share the space.", "Our own script averages the atoms' charges, and gives any maximum of the density on a bond between two like atoms of a non-metal or metalloid to those atoms.", "The remaining notes are on the crystal's structure and ground state.", "The gap in r²SCAN is typically 20 to 30% too narrow, by our tests."], "caution": "The crystal's structure or ground state is in some doubt; see the notes after the results.", "structure": {"cell": {"a": 9.501, "b": 7.634, "c": 4.923, "beta": 98.61}, "sites": [["Ag", "4g", 0, 0.2331, 0], ["Cr", "4i", 0.2873, 0, 0.39], ["O", "4i", 0.1197, 0, 0.2633], ["O", "8j", 0.1378, 0.3269, 0.7064], ["F", "4i", 0.3155, 0, 0.7504]], "relaxed_in": "r²SCAN", "starting_structure": "a calculated one from the Open Quantum Materials Database"}, "values": {"mean_charges_e": {"Ag": 0.88, "Cr": 2.21, "O": -0.82, "F": -0.63}, "mean_basin_volumes_Å3": {"Ag": 19.4, "Cr": 7.2, "O": 15.6, "F": 14.7}}, "ground_state": {"method": "r²SCAN", "program": "our DFT code", "energy_above_hull_meV_per_atom": 18, "magnetic_order": "none"}, "notes_on_the_results": {"notes": ["The remaining notes are on the crystal's structure and ground state.", "The crystal's relaxation moved far from the starting structure."]}, "run_times": {"this_property": ["Our DFT code, r²SCAN single point with Bader charges (12 atoms, 216 k-points): 26 s on 4 vCPUs (AMD EPYC)."]}}